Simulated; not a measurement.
{"formula": "Sr2PtAu3Ga4", "space_group": "P-4m2", "property": "Mössbauer parameters", "of": {"nucleus": "197Au"}, "method": {"name": "r²SCAN", "program": "dft", "known_error": "Those of linear gold(I) were 11 to 38% too small, and those of square-planar gold(III) up to 1.9 mm/s off, most of all where the measured one is near zero."}, "notes": ["Spin–orbit coupling is left out, which can move the gradients at and beside Pt and Au. In our tests it moved some heavy elements' by next to nothing, and Bi's in Bi₂Se₃ by over half.", "The line was fitted to shifts from −1.47 to +2.45 mm/s, so one outside that range may be further off."], "caution": "Some of these results are doubtful; see the notes after them.", "structure": {"cell": {"a": 4.464, "c": 10.521}, "sites": [["Sr", "2g", 0, 0.5, 0.2476], ["Pt", "1a", 0, 0, 0], ["Au", "1b", 0.5, 0.5, 0], ["Au", "2g", 0, 0.5, 0.6333], ["Ga", "1c", 0.5, 0.5, 0.5], ["Ga", "1d", 0, 0, 0.5], ["Ga", "2g", 0, 0.5, 0.8799]], "relaxed_in": "r²SCAN", "starting_structure": "a calculated one from the Alexandria database"}, "values": {"sites": {"Au1": {"isomer_shift_mm_per_s": null, "quadrupole_splitting_mm_per_s": 1.39, "Vzz_1e21_V_per_m2": 13.1, "asymmetry": 0, "Vzz_axis": "along c"}, "Au2": {"isomer_shift_mm_per_s": null, "quadrupole_splitting_mm_per_s": -0.29, "Vzz_1e21_V_per_m2": -2.74, "asymmetry": 0.26, "Vzz_axis": "along c (towards a neighbouring Ga)"}}}, "ground_state": {"method": "r²SCAN", "program": "dft", "energy_above_hull_meV_per_atom": 21, "magnetic_order": "none"}, "notes_on_the_results": {"notes": ["The parameters are for atoms at rest. Velocities are for the γ ray of 77.3 keV. The splitting has the sign of eQVzz, for the ground level's tabulated quadrupole moment Q of +547 mb (Stone, IAEA, INDC(NDS)-0833, 2021). A site's number counts its element's sites in the structure's order.", "At Au1 the isomer shift comes out as +3.66 mm/s.", "At Au1, a coarser mesh of k-points changes the quadrupole splitting by 0.07 mm/s.", "At Au2 the isomer shift comes out as +4.76 mm/s.", "By Löwdin's projections in the DFT code, Au1's d orbitals hold 9.58 electrons, and dxy + dx²−y² − (dxz + dyz)/2 − dz² is −0.01, with z along the axis of Vzz; Au2's d orbitals hold 9.56 electrons, and dxy + dx²−y² − (dxz + dyz)/2 − dz² is −0.02, with z along the axis of Vzz. These counts move charge from anions to cations, so they compare only between sites with like neighbours, and to about 0.03 electron. A positive imbalance makes Vzz more positive, but uneven p orbitals, which aren't counted, often outweigh it.", "The isomer shift is against a source in Pt, from the density at the nucleus by a straight line that is fitted to the measured shifts of 12 sites. It misses those by nearly a fifth of their range, so the shift isn't given as a value."]}, "run_times": {"this_property": ["r²SCAN single point with electric field gradients (10 atoms, 1,960 k-points): 3.1 min on 4 vCPUs (Intel Xeon).", "r²SCAN single point with electric field gradients on a coarser k-mesh as a check (10 atoms, 864 k-points): 68 s on 4 vCPUs (Intel Xeon).", "r²SCAN single point (10 atoms, 432 k-points): 39 s on 4 vCPUs (AMD EPYC).", "Together these used 19 vCPU-minutes."]}}